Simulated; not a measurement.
{"formula": "CaRuGa2", "space_group": "Cmcm", "property": "relaxed structure and formation energy", "method": {"name": "r²SCAN", "program": "dft", "known_error": "On alloys and other crystals with few anions or none in our tests, it missed measured formation enthalpies by 0.05 eV per atom and volumes by 1.5% on average. Its competing phases and elements may have used any of our builds. Put on one zero, their energies agreed within 0.13 meV per atom in nine of ten, but about one magnetic run in fifty ended in another state."}, "notes": ["A learned potential took the relaxation's first steps, and DFT finished it. No distortion of lower symmetry was looked for, except any that an order of spins or orbitals brings, so the crystal may be unstable against one.", "The hull is built from a list of measured and predicted phases of these elements, in the same method. Most of those were relaxed by a learned potential and then loosely by DFT, which in a few left the potential's cell as it was.", "In our tests the cohesive energies of 22 transition metals missed by 0.4 eV per atom on average, and a compound carries its elements' errors in proportion.", "The states at the Fermi level are averaged over about 0.1 eV.", "The formation energy is relative to fcc Ca, hcp Ru and α-Ga."], "structure": {"cell": {"a": 4.076, "b": 10.815, "c": 6.93}, "sites": [["Ca", "4c", 0, 0.0621, 0.25], ["Ru", "4c", 0, 0.7861, 0.25], ["Ga", "8f", 0, 0.3473, 0.0559]], "relaxed_in": "r²SCAN", "before_relaxation": {"source": "a calculated one from the Alexandria database", "space_group": "Cmcm", "cell": {"a": 4.105, "b": 10.842, "c": 6.978}, "sites": [["Ca", "4c", 0, 0.0632, 0.25], ["Ru", "4c", 0, 0.7858, 0.25], ["Ga", "8f", 0, 0.3517, 0.0544]]}}, "values": {"formation_energy_eV_per_atom": -0.419, "energy_above_hull_meV_per_atom": 72, "cohesive_energy_eV_per_atom": 3.93, "band_gap_eV": 0.0, "states_at_fermi_level_per_eV_per_atom": 0.57, "unenhanced_sommerfeld_coefficient_mJ_per_K2_per_mol_of_atoms": 1.34, "density_g_per_cm3": 6.1, "volume_Å3_per_atom": 19.09, "magnetic_order": "none", "dimensions_of_bonding": 3, "is_polar": false, "nearest_neighbours_Å": {"Ru–Ga": 2.53, "Ca–Ru": 2.98}, "neighbours": {"Ca": "3 Ru (1 at 2.98 and 2 at 3.17 Å), 10 Ga (4 at 3.10, 2 at 3.36 and 4 at 3.37 Å) and 2 Ca at 3.72 Å", "Ru": "6 Ga (4 at 2.53 and 2 at 2.56 Å) and 3 Ca (1 at 2.98 and 2 at 3.17 Å)", "Ga": "3 Ru (2 at 2.53 and 1 at 2.56 Å), 3 Ga (1 at 2.69 and 2 at 3.03 Å) and 5 Ca (2 at 3.10, 1 at 3.36 and 2 at 3.37 Å)"}, "lowest_mixture_of_other_formulas": [{"formula": "Ca2RuGa3", "space_group": "P6_3/mmc", "share_of_atoms": 0.625, "formation_energy_eV_per_atom": -0.516, "structure_is_from": "OQMD"}, {"formula": "Ca2Ru5Ga9", "space_group": "I4/mmm", "share_of_atoms": 0.333, "formation_energy_eV_per_atom": -0.472, "structure_is_by_analogy": true}, {"formula": "Ru", "share_of_atoms": 0.042}], "energy_above_that_mixture_meV_per_atom": 61}, "notes_on_the_results": {"notes": ["The crystal lies 72 meV per atom above another structure of this formula, one built by analogy with a form of YRuGa₂, in space group Pnma. That structure has a formation energy of −0.491 eV per atom and 18.8 Å³ per atom, and is listed with 16 atoms in its primitive cell. On its own mesh of k-points, that structure's gap is zero in r²SCAN.", "No lower state came from starting with parallel or opposed spins."]}, "run_times": {"relaxation_and_ground_state": ["The learned potential PET-MAD, first guess at the structure, which DFT may not use (8 atoms): 10 s on 4 vCPUs (AMD EPYC).", "r²SCAN single point, 7 runs (8 atoms): from 14 s (300 k-points, light settings) to 44 s (240 k-points, spin-polarised, light settings) on 4 vCPUs (Intel Xeon), summing to 3.4 min.", "r²SCAN single point, 4 runs (16 atoms, spin-polarised, light settings): from 6 s (120 k-points) to 36 s (150 k-points) on 16 vCPUs, summing to 71 s.", "r²SCAN relaxation (8 atoms, 240 k-points, 7 steps): 18 s on 16 vCPUs (Intel Xeon).", "r²SCAN single point with band energies (8 atoms, 300 k-points, bands at 244 k-points): 21 s on 16 vCPUs (Intel Xeon).", "Together these used 44 vCPU-minutes."]}}